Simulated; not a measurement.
{"property": "core-level binding energies and their shifts (XPS)", "surface": "bare Al(111)", "species": "What this step leaves on the surface.", "step": "Dissociative adsorption, on bare Al(111): GeH₄ dissociates at its bond to H", "equation": "GeH₄ → GeH₃* + H*", "notation": "A star marks what is bound to the surface.", "molecules": ["GeH₄, germane"], "structure_from": "r²SCAN+rVV10 in our DFT code relaxed it, after a search with a learned potential. In that functional the step's energy is -0.10 eV, where a negative one is downhill. That doesn't show that the step occurs, and the product may have lower forms.", "series": ["Core levels after a step on several surfaces: GeH₄ dissociates at its bond to H, changing the surface", "Core levels after a step on bare Al(111): MH₄ dissociates at its bond to H, changing the central atom M"], "slab": "The slab was cut from the bulk crystal, with 4 atomic layers. The lowest 2 are held at the bulk's places. Here its cell has 64 Al, Ge and 4 H in all, on 1.10 nm², which makes 0.91 of the added species per nm².", "definition": "A binding energy is the energy that takes one electron out of that atom's core shell, with the other electrons relaxed and the nuclei held, as in the main line of an X-ray photoelectron spectrum (XPS). It counts from the Fermi level. For a shift from a gas, the clean face's work function is added. A shift is this line less the other, so that a positive one is a higher binding energy. Its initial-state part is the change in the depth of the shell's Kohn–Sham level without a hole, and its final-state part is the rest, which is negative where the hole is better screened. Satellites, multiplets and vibrations are left out.", "method": "Plane-wave PAW DFT in VASP 6.6.1, in r²SCAN, RPBE and PBEsol, all on that one structure, with a cutoff of 450 eV, real-space projectors, Gaussian smearing of 0.15 eV, a Γ-centred 3×3 mesh, and the Coulomb kernel cut off across the vacuum. The PAW files are Al_GW, Ge_d and H. Each energy is the difference of two self-consistent total energies, with and without the hole (ΔSCF). The hole is spherical and has no spin, and the rest of the core is frozen. The runs have no spin. The electron goes to the Fermi level. Our own classical correction, for a charge and its mirror image with the calculated dipole, takes out the repulsion of the hole's periodic images. Ge's 3d shell is in the valence, so a hole in its 3p shell stands in for one in 3d. Charges are Bader's, from critic2, and count the hole's own. They're only a rough guide to a shift, since a hole makes its atom's basin swell, and the border between two atoms of one element moves easily. So a species' gain of Bader electrons overstates what the hole draws from the slab, most of all where its atom is bonded to the surface. A bond here is a distance within about 0.4 Å of the sum of two covalent radii.", "scale": "The calculation gives only differences, so each functional is made to match one measured line of each element, which no shift depends on: Ge 3d5/2 at 36.85 eV in GeH4 gas (our estimate from the unresolved doublet's 36.9 eV in Perry and Jolly, 1973, on a later calibration); Al 2p3/2 at 72.7 eV from the Fermi level in aluminium (as given by Preobrajenski et al., 2021).", "known_errors": "Our lab check was on faces of metals, clean and with atoms or small molecules. r²SCAN missed 19 measured shifts of the substrate's own top atoms by 0.07 eV on average, or 20% of their mean size (RPBE by 0.06 eV and PBEsol by 0.06 eV), and by 0.1 at most, and had the right sign in 15 of the 15 of 0.2 eV or more. It missed 34 binding energies by 0.20 eV on average, or 0.05% (RPBE by 0.26 eV and PBEsol by 0.27 eV), and by 0.7 at most. In a change of those from one species or surface to another it missed by 0.29 eV, or 23% of the changes' mean size. That met our own marks. It had no case like this one, with such a species on this sort of substrate, so these values' errors may be larger. On the molecules by which we chose the PAW files, r²SCAN's shifts differed on average from those of all-electron PySCF, whose whole core relaxes, by 0.04 eV for Ge (1%; 5 molecules; 0.10 eV in the final-state part alone) and 0.15 eV for Al (6%; 6 molecules; 0.09 eV in the final-state part alone). In tests on Al, Cu or Ru, a line moved by 0.02 eV on average and 0.07 at most with the holes twice as far apart, at the same coverage (6 holes, in PBEsol); by 0.01 eV on average and 0.02 at most with a finer k-mesh (6 holes, in PBEsol); by 0.04 eV on average and 0.14 at most with a cutoff of 600 eV and exact projectors (6 holes, in r²SCAN). At the top of a tall species the holes' distance moved one by 0.11 eV. No thicker slab of a metal was tested. No shift of a surface species from a free molecule was checked against measurements, and such a one also has the error of the face's vacuum level. The lines are for this coverage, and include the field of the species in the other cells. In three PBEsol tests outside metals, a quarter of the coverage moved a line by 0.14 to 0.37 eV, or 14 to 27% of the species' change to the vacuum level. A line also depends on its structure: bonds 0.02 Å shorter moved one molecule's Hf 4f by 0.22 eV.", "substrate": {"about": "Its own lines are of a hole in a supercell of 64 atoms of the bulk crystal, at the slab's calculated lattice. The scales' crystals have lattices of their own, so even a pure metal's line can differ a little from the one that sets its scale.", "binding_energy_eV": {"Al 2p3/2": {"r²SCAN": 72.65, "RPBE": 72.64, "PBEsol": 72.64}}, "clean_face's_work_function_eV": {"r²SCAN": 4.07, "RPBE": 3.97, "PBEsol": 4.1}, "work_function_with_the_species_in_r²SCAN_eV": 4.42}, "lines": [{"line": "Ge 3d5/2", "atom": "Ge1", "which_is": "Ge in GeH3, bonded to 3 H, and to Al of the surface", "atoms_like_it_with_itself": 1, "bond_lengths_ang": {"H": [1.54, 1.54, 1.54], "surface Al": [2.52]}, "height_over_the_clean_face's_outermost_heavy_atom_ang": 2.8, "binding_energy_eV": {"r²SCAN": 29.13, "RPBE": 29.21, "PBEsol": 29.2}, "shifts": [{"from": "free GeH4's Ge bonded to 4 H", "eV": {"r²SCAN": -3.65, "RPBE": -3.67, "PBEsol": -3.55}, "initial-state_part_in_r²SCAN_eV": -0.62, "final-state_part_in_r²SCAN_eV": -3.03}], "in_r²SCAN": {"bader_charge_without_and_with_the_hole_e": [0.44, 0.53], "species'_gain_of_bader_electrons_with_the_hole": 0.54, "correction_for_the_hole's_images_already_included_eV": -0.04}}, {"line": "Al 2p3/2", "atom": "Al2", "which_is": "surface Al bonded to 9 Al, and to Ge of the species", "atoms_like_it_with_itself": 1, "bond_lengths_ang": {"Al": "2.80 to 3.02", "species Ge": [2.52]}, "height_over_the_clean_face's_outermost_heavy_atom_ang": 0.2, "binding_energy_eV": {"r²SCAN": 72.73, "RPBE": 72.76, "PBEsol": 72.77}, "shifts": [{"from": "the substrate's own line", "eV": {"r²SCAN": 0.08, "RPBE": 0.12, "PBEsol": 0.12}, "initial-state_part_in_r²SCAN_eV": 0.06, "final-state_part_in_r²SCAN_eV": 0.02}], "in_r²SCAN": {"bader_charge_without_and_with_the_hole_e": [0.81, -0.7], "correction_for_the_hole's_images_already_included_eV": 0.0}}], "agreement_of_the_functionals": {"shifts_whose_sign_they_agree_on": 1, "shifts_whose_sign_they_disagree_on": 0, "other_shifts_within_0.1_eV_of_zero_in_one_or_more": 1, "their_mean_span": "0.08 eV, or 4% of the shifts' mean size"}, "clean_face's_top_atoms'_binding_energies_in_r²SCAN_eV": ["Al bonded to 9 Al, 0.0 Å deep: 72.58", "Al bonded to 12 Al, 2.3 Å deep: 72.63"], "structure": {"about": "In Å, with z along the outward normal. The atoms with lines are numbered, and the rest of the species and the slab's nearest atoms follow.", "cell_ang": [[11.281, 0.0, 0.0], [-5.641, 9.77, 0.0], [0.0, 0.0, 21.0]], "atoms": ["Ge1 0.00 0.00 0.00", "Al2 0.16 -0.16 -2.51", "H -1.12 0.94 0.48", "H -0.27 -1.36 0.67", "H 1.30 0.53 0.62", "H 1.84 -1.13 -1.91", "Al -1.19 2.28 -2.81", "Al -2.62 -0.20 -2.80", "Al 1.66 2.24 -2.79", "Al -1.17 -2.65 -2.79", "Al -1.14 0.60 -5.06", "Al 1.66 -2.72 -2.79", "Al 3.13 -0.17 -2.79", "Al 0.25 -1.80 -5.04", "Al 1.63 0.59 -5.04"]}, "run_times": ["the ground state of a slab in VASP, in PBEsol and then RPBE and then r²SCAN (69 atoms): 449 s on 16 vCPUs (AMD EPYC).", "a core hole of a slab in VASP, in PBEsol and then RPBE and then r²SCAN, 2 runs (69 atoms): 307 to 457 s each on 16 vCPUs (AMD EPYC, Intel Xeon)."]}